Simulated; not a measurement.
{"formula": "Y5Pt2Ag", "space_group": "I4/mcm", "property": "orbital make-up of the electronic states", "method": {"name": "r²SCAN, with Löwdin's projections of the states", "program": "our DFT code", "known_error": "In our tests on 61 crystals, our DFT code and VASP agreed within 0.05 eV on a centre and 1 point on a share nine times in ten, but another choice of orbitals often changes a share by 10 to 60% of itself, and typically moves a centre by 0.1 eV, or by 0.3 for an early metal's d and 0.7 for a metal's p."}, "notes": ["Our DFT code projects the states on free atoms' orbitals, made orthogonal by Löwdin's method, and our own script averages over energy, so counts and shares are approximate.", "A shell's centre is the mean energy of the middle 80% of its filled states, over all its element's atoms, and its marks are the means around their 10% and 90% points. Its count includes its share of the bonds, so a formally empty shell has one too.", "Energies are from the Fermi level, and states are counted down to −12 eV, or −17 for Y 4d. A shell may have gaps between its marks, so its centre is a mean and needn't be a level. Weight in a distant band can pull a mark far out, and the centre too.", "Densities of states are of both spins, and are converged to about 5%, except beside narrow peaks and in dips. Those at the Fermi level are averaged over about 0.1 eV, so beside a steep edge they take in its tail.", "The rest of the states lies in shells that aren't named, such as most elements' outer s, or in no orbital, as between the atoms. Most metals' empty p shells aren't projected on, so their neighbours' counts and shares take in part of that weight.", "The d shell of Y is wide enough to take in part of the neighbours' states, so its weight in the filled states and at the Fermi level can be too high.", "These states are calculated without spin–orbit coupling, which would split Pt 5d."], "caution": "The crystal's structure or ground state is in some doubt; see the notes after the results.", "structure": {"cell": {"a": 7.837, "c": 13.206}, "sites": [["Y", "4c", 0, 0, 0], ["Y", "16l", 0.1599, 0.6599, 0.1386], ["Pt", "8h", 0.3624, 0.8624, 0], ["Ag", "4a", 0, 0, 0.25]], "relaxed_in": "r²SCAN", "starting_structure": "a calculated one from the Alexandria database"}, "values": {"filled_shells": {"Y 4d": {"electrons_per_atom": 2.0, "centre_eV": -2.0, "lower_mark_eV": -4.6, "upper_mark_eV": -0.2}, "Pt 5d": {"electrons_per_atom": 8.9, "centre_eV": -3.82, "lower_mark_eV": -4.5, "upper_mark_eV": -3.0}, "Ag 4d": {"electrons_per_atom": 9.7, "centre_eV": -5.07, "lower_mark_eV": -5.2, "upper_mark_eV": -4.8}}, "states_at_the_fermi_level_per_eV_per_atom": 0.87, "mean_states_per_eV_per_atom_in_ranges_from_the_fermi_level": {"−1.5 to 0 eV": 0.62, "−0.3 to 0 eV": 0.86, "0 to 0.3 eV": 0.95, "0 to 1.5 eV": 1.13}, "shares_at_the_fermi_level_percent": {"Y 4d": 76, "Pt 5d": 4, "Ag 4d": 1, "the rest": 19}, "states_at_the_fermi_level_per_eV_per_atom_of_its_element": {"Y 4d": 1.06, "Pt 5d": 0.14, "Ag 4d": 0.049}}, "ground_state": {"method": "r²SCAN", "program": "our DFT code", "energy_above_hull_meV_per_atom": 26, "magnetic_order": "ferromagnetic"}, "notes_on_the_results": {"notes": ["Within 1.5 eV of the Fermi level the density of states, per eV and atom and averaged over about 0.1 eV, is highest (1.45) at the upper end of that range. Within 1.5 eV of the Fermi level it is lowest (0.34) at −1.05 eV.", "The remaining notes are on the crystal's structure and ground state.", "DFT often gives a metal weak moments that the real one lacks, so this one's may not be real."]}, "run_times": {"this_property": ["Our DFT code, r²SCAN single point with density of states (16 atoms, 6×6×6 k-mesh, 10×10×10 k-mesh for the density of states, spin-polarised): 76 s on 16 vCPUs (AMD EPYC)."]}}